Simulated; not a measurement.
{"formula": "AuSn", "space_group": "I4/mmm", "property": "relaxed structure and formation energy", "method": {"name": "r²SCAN", "program": "dft", "known_error": "On alloys and other crystals with few anions or none in our tests, it missed measured formation enthalpies by 0.05 eV per atom and volumes by 1.5% on average. Its competing phases and elements may have used any of our builds. Put on one zero, their energies agreed within 0.13 meV per atom in nine of ten, but about one magnetic run in fifty ended in another state."}, "notes": ["The values with spin–orbit coupling rest on a further run, with no atom moved. All the others leave it out.", "The hull is built from a list of measured and predicted phases of these elements, in the same method. Most of those were relaxed by a learned potential and then loosely by DFT, which in a few left the potential's cell as it was.", "In our tests the cohesive energies of 22 transition metals missed by 0.4 eV per atom on average, and a compound carries its elements' errors in proportion.", "The states at the Fermi level are averaged over about 0.1 eV.", "The formation energy is relative to fcc Au and grey Sn.", "r²SCAN puts grey tin, the reference for Sn, about 0.1 eV per atom too far below white tin, the metal (against the real difference in Mehl et al., arXiv:2010.07168). So a metal's formation energy can be about 0.1 eV too high for each Sn atom, as our fit to measured intermetallics also finds, with a wide scatter. That changes its energy above the hull only where elemental Sn is a competing phase."], "caution": "Some of these results are doubtful; see the notes after them.", "values": {"formation_energy_eV_per_atom": -0.037, "energy_above_hull_meV_per_atom": 93, "cohesive_energy_eV_per_atom": 3.38, "band_gap_eV": 0.0, "states_at_fermi_level_per_eV_per_atom": 0.45, "unenhanced_sommerfeld_coefficient_mJ_per_K2_per_mol_of_atoms": 1.06, "density_g_per_cm3": 11.16, "volume_Å3_per_atom": 23.48, "magnetic_order": "none", "formation_energy_with_spin_orbit_eV_per_atom": -0.038, "band_gap_with_spin_orbit_eV": 0.0, "states_at_fermi_level_with_spin_orbit_per_eV_per_atom": 0.46, "dimensions_of_bonding": 3, "is_polar": false, "nearest_neighbours_Å": {"Au–Au": 2.79, "Au–Sn": 2.8}, "neighbours": {"Au": "2 Au at 2.79 Å and 4 Sn (2 at 2.80 and 2 at 2.83 Å)", "Sn": "4 Au (2 at 2.80 and 2 at 2.83 Å) and 2 Sn at 3.19 Å"}, "lowest_mixture_of_other_formulas": [{"formula": "Au2Sn3", "space_group": "Pnma", "share_of_atoms": 0.625, "formation_energy_eV_per_atom": -0.115, "structure_is_from": "our own calculations"}, {"formula": "Au2Sn", "space_group": "Pnma", "share_of_atoms": 0.375, "formation_energy_eV_per_atom": -0.068, "structure_is_from": "Alexandria"}], "energy_above_that_mixture_meV_per_atom": 60}, "measured": ["Measured on AuSn (B8_1, P63/mmc): band gap 0 eV (a metal, no gap).", "Measured on AuSn (P63/mmc): density 11.833 g/cm³ (287.8 K, specific gravity of alloy at this composition).", "Measured on AuSn (δ, NiAs type, P63/mmc): density 11.74 g/cm³.", "Measured on AuSn (δ, P63/mmc): density 11700 kg/m³.", "Measured on AuSn (nickel arsenide structure, P63/mmc): formation enthalpy -0.16 eV/atom.", "Measured on AuSn (P63/mmc): formation enthalpy -30.5 kJ/mol (at 273 K, by metal solution calorimetry).", "Measured on AuSn (hexagonal, P63/mmc): formation enthalpy -30.5 kJ/mol (298 K).", "Measured on SnAu (P63/mmc): volume 22.35 Å³/atom (diffraction)."], "structure": {"cell": {"a": 8.174, "c": 5.624}, "sites": [["Au", "8i", 0.2415, 0, 0], ["Sn", "8j", 0.2239, 0.5, 0]], "relaxed_in": "r²SCAN", "before_relaxation": {"source": "a calculated one from the Alexandria database", "space_group": "I4/m", "cell": {"a": 8.194, "c": 5.722}, "sites": [["Au", "8h", 0.0664, 0.2362, 0], ["Sn", "8h", 0.2125, 0.5587, 0]]}}, "notes_on_the_results": {"notes": ["DFT reaches this structure both by itself and after a learned potential has taken the relaxation's first steps. No distortion of lower symmetry was looked for, except any that an order of spins or orbitals brings, so the crystal may be unstable against one.", "In a separate calculation of its elastic constants at 0 K, a strain lowered the structure's energy, so it came out mechanically unstable. These values are for it undistorted.", "The crystal's relaxation began in space group I4/m with 8 atoms in the primitive cell, and ended within 0.03 Å of the higher symmetry of space group I4/mmm.", "The crystal lies 93 meV per atom above another structure of this formula, a measured one (COD 1510301) in space group P6_3/mmc. That structure has a formation energy of −0.130 eV per atom and 23.0 Å³ per atom, and is listed with 4 atoms in its primitive cell. On its own mesh of k-points, that structure's gap is zero in r²SCAN.", "No lower state came from starting with parallel spins."]}, "run_times": {"relaxation_and_ground_state": ["The learned potential PET-MAD, first guess at the structure, which DFT may not use (8 atoms): 18 s on 4 vCPUs (Intel Xeon).", "r²SCAN single point, 5 runs (8 atoms): from 7 s (180 k-points, light settings) to 13 s (180 k-points, spin-polarised, light settings) on 4 vCPUs (AMD EPYC), summing to 53 s.", "r²SCAN relaxation, 5 runs (8 atoms): from 7 s (256 k-points, 6 steps) to 15 s (500 k-points, 6 steps) on 16 vCPUs (AMD EPYC), summing to 56 s.", "r²SCAN relaxation (8 atoms, 96 k-points, 5 steps): 14 s on 4 vCPUs (AMD EPYC).", "r²SCAN single point with band energies (8 atoms, 256 k-points, bands at 191 k-points): 12 s on 16 vCPUs (AMD EPYC).", "r²SCAN single point with density of states (8 atoms, 5×5×5 k-mesh, 10×10×10 k-mesh for the density of states): 7 s on 16 vCPUs (AMD EPYC).", "r²SCAN+SOC single point with density of states (8 atoms, 5×5×5 k-mesh, 10×10×10 k-mesh for the density of states): 29 s on 16 vCPUs (AMD EPYC).", "Together these used 33 vCPU-minutes."]}}